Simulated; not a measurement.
{"series": "Pairs of a vacancy of Zn with a defect on a site of Te in zinc-blende ZnTe, at the charge -1", "what_changes": "the partner", "about": "These values are gathered from the members' own records, and the series may have further members that aren't given here. A pair of members is compared in the methods that have both. The methods disagree on it if two put it in opposite orders, each by more than any stated margin, and it's otherwise too close to tell if one is within that margin. Signs are counted likewise. A percentage is null where the mean size is within the margin. Agreement between methods doesn't show that they're right.", "quantities": [{"quantity": "the relaxation volume with the Fermi level tied to the valence band's edge, in Å³", "methods_and_checks": ["Plane-wave PAW DFT, from supercells' stresses, with each method on its own lattice. Against measurements, and as a share of their mean size, HSE06 missed the volumes of 12 dopants in Si, Ge, GaAs and diamond by 20% on average, the pressure shifts of 16 levels in Si, Ge, GaAs and InP by 19%, and the traceless dipoles of 6 defects in Si and diamond by 26%, with every clear sign right. Most of those levels' shifts are largely the band's own. No other host was checked, and so no oxide or nitride."], "members": [{"member": "Cl on a site of Te", "HSE06": -19.4, "DD-r²SCAN": -19.9, "r²SCAN": -20.3}, {"member": "N on a site of Te", "HSE06": -42.1, "DD-r²SCAN": -41.9, "r²SCAN": -44.1}, {"member": "P on a site of Te", "HSE06": -11.4, "DD-r²SCAN": -12.4, "r²SCAN": -13.3}], "agreement": {"margin": 0.7, "all methods": {"on_each_member's_sign": {"agree": 3, "disagree": 0}, "on_each_pair's_order": {"agree": 3, "disagree": 0}}, "DD-r²SCAN against HSE06": {"on_each_member's_sign": {"agree": 3, "disagree": 0}, "on_each_pair's_order": {"agree": 3, "disagree": 0}, "mean_difference": -0.433, "mean_absolute_difference_as_percent_of_the_mean_size": 2.3, "mean_absolute_difference_in_changes_between_members_as_percent_of_their_mean_size": 3.9}, "r²SCAN against HSE06": {"on_each_member's_sign": {"agree": 3, "disagree": 0}, "on_each_pair's_order": {"agree": 3, "disagree": 0}, "mean_difference": -1.6, "mean_absolute_difference_as_percent_of_the_mean_size": 6.6, "mean_absolute_difference_in_changes_between_members_as_percent_of_their_mean_size": 3.6}}}]}